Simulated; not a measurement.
{"formula": "Cs2NaCoF6", "space_group": "C2/m", "property": "magnetic ordering temperature, exchange couplings and magnons", "method": {"name": "r²SCAN+U (U = 2.3 eV on Co) fit to collinear orders' energies, with a classical Monte Carlo", "program": "The DFT code and UppASD 6.0.2", "known_error": "On oxides and fluorides with a U it was mostly too low, and came within a quarter of the measured ordering temperature for 7 of 9 in our first test but only 1 of 11 in a second, where it gave 0.1 to 2 times the measured one, and it was far too high for a ferromagnetic iodide."}, "notes": ["These values belong to the calculated collinear order, which may well not be the real one, and another order would have others.", "The couplings are from the energies of collinear orders, with the relaxed crystal held. 14 runs were made, in cells of up to 40 atoms. The k-meshes have 16 to 30 points.", "The model leaves out anisotropy, which can hold a collinear order against a small gain.", "The Curie–Weiss temperature is much rougher than an ordering temperature, and can have the wrong sign where couplings compete.", "A coupling's neighbours are the number of such pairs that an atom of its first site has, on average.", "With the same couplings, quantum spins S would have mean-field and Curie–Weiss temperatures (S + 1)/S times as large as these classical ones.", "With a U the couplings and magnons may still be too strong. Classical spins order too low, which can hide that in the temperature.", "An element's sites are numbered as they come in the structure.", "The remaining notes are on the crystal's structure and ground state.", "In our tests on five chlorides and bromides, the gap in r²SCAN with a U was up to 1.5 eV too narrow. We have tested no fluoride, whose gap may be several eV too narrow.", "r²SCAN+U can choose the wrong magnetic order, or give one to a crystal that really has none.", "With a U, an order of the d orbitals can distort a crystal far more than it really does."], "caution": "Some of these results are doubtful; see the notes after them.", "values": {"curie_temperature_K": null, "mean_field_temperature_K": null, "curie_weiss_temperature_K": -0.93, "model_keeps_the_order": false, "magnon_bandwidth_meV": null, "mean_spins_with_what_they_induce_μB": {"Co1": 4.0, "Co2": 4.0}, "chief_couplings": [{"pair": "Co1–Co2", "distance_Å": 6.19, "neighbours": 2, "J_meV": -0.05}, {"pair": "Co1–Co2", "distance_Å": 6.19, "neighbours": 4, "J_meV": 0.01}, {"pair": "Co1–Co2", "distance_Å": 8.79, "neighbours": 4, "J_meV": 0.0}, {"pair": "Co1–Co1", "distance_Å": 6.24, "neighbours": 6, "J_meV": -0.06}, {"pair": "Co2–Co2", "distance_Å": 6.24, "neighbours": 6, "J_meV": 0.0}]}, "structure": {"cell": {"a": 10.819, "b": 6.239, "c": 10.679, "beta": 109.71}, "sites": [["Cs", "4i", 0.1302, 0, 0.3828], ["Cs", "4i", 0.2811, 0, 0.848], ["Na", "4i", 0.4056, 0, 0.2111], ["Co", "2a", 0, 0, 0], ["Co", "2d", 0, 0.5, 0.5], ["F", "4i", 0.1864, 0, 0.1093], ["F", "4i", 0.3947, 0, 0.6166], ["F", "8j", 0.0361, 0.2223, 0.8929], ["F", "8j", 0.1066, 0.2843, 0.6132]], "relaxed_in": "r²SCAN+U (U = 2.3 eV on Co)", "starting_structure": "a calculated one from the Materials Project"}, "ground_state": {"method": "r²SCAN+U", "program": "dft", "energy_above_hull_meV_per_atom": 0, "magnetic_order": "ferromagnetic", "kind_of_order_is_decided_in_this_method": false}, "notes_on_the_results": {"notes": ["They are fitted to E = −Σ J e·e over pairs of unit vectors, so a positive J favours parallel spins. There are 7 couplings, out to 8.8 Å, which take in those of longer bonds. The fit misses the energies by 0.00 meV per spin, where those energies span 0.21 meV per spin. One of the orders lies 0.21 meV per spin below the calculated order.", "All of one atom's couplings add up to: Co1 −0.41, Co2 −0.08 meV.", "Cooled in UppASD, the model ends in a spiral with a period of about 8.7 Å, 0.22 meV per spin below this order. In that state the Co1–Co2 pairs at 6.19 Å that are parallel in this order have a mean cosine of −0.08, and the Co1–Co1 pairs at 6.24 Å that are parallel in this order have a mean cosine of −0.49.", "In a classical Monte Carlo (UppASD) the cooled state orders at 0.48 K, against 0.90 K in mean field. Since that state isn't the collinear order that was calculated, neither of its temperatures is given as a value.", "The remaining notes are on the crystal's structure and ground state.", "The crystal's structure is within 0.1 Å of space group R-3m.", "The crystal's relaxation began in space group R-3m with 20 atoms in the primitive cell, and didn't keep that symmetry.", "The magnetic order is undecided, since the lowest states are too close to rank with confidence."]}, "run_times": {"this_property": ["r²SCAN+U single point, 2 runs (20 atoms, 30 k-points, spin-polarised): 26 to 28 s each on 4 vCPUs (AMD EPYC).", "r²SCAN+U single point, 12 runs (40 atoms, spin-polarised): from 15 s (18 k-points) to 30 s (16 k-points) on 16 vCPUs (AMD EPYC), summing to 4.1 min.", "UppASD, classical Heisenberg Monte Carlo temperature scan with the model's ground state (2 spins and 16 couplings per cell, supercells of some thousands of spins): 35 s on 16 vCPUs (AMD EPYC).", "Together these used 78 vCPU-minutes."]}}